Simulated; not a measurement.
{"formula": "Ge3Ir2Se3", "space_group": "R-3", "property": "Bader charges", "method": {"name": "r²SCAN, with Bader's analysis of the density", "program": "our DFT code", "known_error": "In our tests on over 100 crystals, our DFT code's and VASP's mean charges of an element differed by 0.01 e in the median, and by about 0.3 e at most, in perchlorates, where our DFT code's match a calculation with all the electrons."}, "notes": ["A Bader charge is not an oxidation state: in a salt it's usually smaller, and in an alloy it also counts how the atoms share the space.", "Our own script averages the atoms' charges, and gives any maximum of the density on a bond between two like atoms of a non-metal or metalloid to those atoms.", "The values leave out spin–orbit coupling."], "values": {"mean_charges_e": {"Ge": 0.7, "Ir": -0.37, "Se": -0.46}, "mean_basin_volumes_Å3": {"Ge": 16.4, "Ir": 20.2, "Se": 22.9}}, "structure": {"cell": {"a": 12.154, "c": 14.968}, "sites": [["Ge", "18f", 0.01, 0.1718, 0.3402], ["Ge", "18f", 0.0614, 0.6048, 0.6069], ["Ir", "6c", 0, 0, 0.2532], ["Ir", "18f", 0.001, 0.4974, 0.749], ["Se", "18f", 0.0241, 0.187, 0.8344], ["Se", "18f", 0.051, 0.5965, 0.0967]], "relaxed_in": "r²SCAN", "starting_structure": "a calculated one from the Materials Project"}, "ground_state": {"method": "r²SCAN", "program": "our DFT code", "energy_above_hull_meV_per_atom": 0, "magnetic_order": "none"}, "notes_on_the_results": {"notes": ["The remaining notes are on the crystal's structure and ground state.", "At its size, the gap in r²SCAN is typically 20 to 40% too narrow, by our tests, and can be under half the real one."]}, "run_times": {"this_property": ["Our DFT code, r²SCAN single point with Bader charges (32 atoms, 54 k-points): 32 s on 16 vCPUs (AMD EPYC)."]}}